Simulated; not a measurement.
{"formula": "Sr2ScAlO5", "space_group": "Cmc2_1", "property": "lattice thermal conductivity", "of": {"temperature_K": 300}, "method": {"name": "the phonons' Boltzmann equation with three-phonon, four-phonon and isotope scattering, and wave-like tunnelling between branches, on forces from r²SCAN", "program": "The DFT code, phono3py 4.13 and FourPhonon 1.3, with our own scripts for the force constants", "known_error": "In our test of r²SCAN near 300 K on 44 crystals that are bonded in three dimensions, it lay typically 13% above single crystals' measured values and 50% above polycrystals', and one in ten was off by a factor of 2."}, "notes": ["The crystal is taken as perfectly ordered, and any mixing of its elements on one kind of site, as in a solid solution, would usually lower the conductivity, and greatly if their masses differ widely.", "The conductivity is a mean over directions, for the perfect lattice as it is at 0 K, whether or not that survives to this temperature.", "The force constants were fitted to the forces in 78 randomly displaced supercells, with Born charges found by perturbation theory with r²SCAN.", "The strongest bonds set the cubic forces' share, which says little of a loosely held atom.", "The carriers' medians are weighted by the heat that each mode carries, and that of the free path needn't be the product of the other two. These medians follow whichever modes still carry the heat, so more scattering can raise them.", "The carriers' speed along a direction is only its part that way, and the figures that name no direction are of the mean.", "Branches are counted from the lowest at each wavevector.", "The phonons' mesh has 390 wavevectors, and a listed mode's share of the heat is that of all its equivalent wavevectors together. The modes nearest Γ also stand for the longer waves that the mesh misses, so their shares, and those of the lowest frequencies, depend on the mesh.", "Tunnelling between branches is in the conductivity, and is left out of the shares of the heat and of the medians.", "An element's sites are numbered in the order in which the structure lists them.", "Wavevectors q are in the reciprocal axes of the conventional cell. After ≡ comes the shortest equivalent one.", "The remaining notes are on the crystal's structure and ground state.", "The gap in r²SCAN is typically 20 to 30% too narrow, by our tests."], "structure": {"cell": {"a": 3.256, "b": 14.034, "c": 10.625}, "sites": [["Sr", "4a", 0, 0.1043, 0], ["Sr", "4a", 0, 0.138, 0.3547], ["Sc", "4a", 0, 0.2118, 0.6444], ["Al", "4a", 0, 0.4481, 0.2375], ["O", "4a", 0, 0.0438, 0.6618], ["O", "4a", 0, 0.288, 0.0178], ["O", "4a", 0, 0.3224, 0.2747], ["O", "4a", 0, 0.3506, 0.67], ["O", "4a", 0, 0.497, 0.8839]], "relaxed_in": "r²SCAN", "starting_structure": "a calculated one from the Alexandria database"}, "values": {"conductivity_W_per_m_K": 4.9, "conductivity_by_axis_W_per_m_K": {"a": 8.7, "b": 3.0, "c": 3.1}, "isotopically_pure_conductivity_W_per_m_K": 5.0, "conductivity_in_100_nm_grains_W_per_m_K": 3.7, "conductivity_by_axis_within_one_100_nm_grain_W_per_m_K": {"a": 6.9, "b": 2.0, "c": 2.1}, "frequency_below_which_heat_is_carried_in_100_nm_grains_cm-1": {"50%": 105, "90%": 350}, "percent_of_heat_by_the_lowest_three_branches_in_100_nm_grains": 43, "lattice_thermal_diffusivity_mm2_per_s": 2.1, "isochoric_heat_capacity_MJ_per_m3_K": 2.39, "heat_carriers": {"median_free_path_nm": 22, "median_speed_km_per_s": 2.9, "median_lifetime_ps": 7.6, "percent_of_heat_capacity_that_carries_half_the_heat": 0.99}, "heat_carriers_along_the_best_direction": {"median_speed_km_per_s": 2.4, "median_lifetime_ps": 4.0, "percent_of_heat_capacity_that_carries_half_the_heat": 2.0}, "heat_carriers_along_the_worst_direction": {"median_speed_km_per_s": 2.8, "median_lifetime_ps": 13, "percent_of_heat_capacity_that_carries_half_the_heat": 0.15}, "frequency_below_which_heat_is_carried_cm-1": {"50%": 73, "90%": 266}, "percent_of_heat_by_frequency_cm-1": {"0 to 50": 32, "50 to 100": 29, "100 to 150": 13, "150 to 200": 9, "200 to 250": 6, "250 to 300": 2, "300 to 350": 1, "350 to 400": 1, "400 to 450": 1, "over 450": 4}, "percent_of_heat_by_branch": {"1": 16, "2": 21, "3": 20, "4": 4, "5": 3, "6": 2, "7 to 54": 34}, "modes_that_carry_the_most_heat": [{"branch": 3, "at": "q = (1/13, 0, 0)", "equivalent_wavevectors": 2, "frequency_cm-1": 57, "speed_km_per_s": 6.8, "lifetime_ps": 22, "percent_of_heat": 4.0}, {"branch": 2, "at": "q = (0, 1/3, 0)", "equivalent_wavevectors": 2, "frequency_cm-1": 32, "speed_km_per_s": 4.0, "lifetime_ps": 47, "percent_of_heat": 3.0}, {"branch": 2, "at": "q = (1/13, 0, 0)", "equivalent_wavevectors": 2, "frequency_cm-1": 33, "speed_km_per_s": 4.1, "lifetime_ps": 40, "percent_of_heat": 2.6}, {"branch": 3, "at": "q = (1/13, 1/3, 0)", "equivalent_wavevectors": 4, "frequency_cm-1": 74, "speed_km_per_s": 6.0, "lifetime_ps": 11, "percent_of_heat": 2.4}, {"branch": 3, "at": "q = (1/13, 0, 1/5)", "equivalent_wavevectors": 4, "frequency_cm-1": 63, "speed_km_per_s": 6.0, "lifetime_ps": 10, "percent_of_heat": 2.3}, {"branch": 2, "at": "q = (1/13, 1/3, 1/5)", "equivalent_wavevectors": 8, "frequency_cm-1": 49, "speed_km_per_s": 3.5, "lifetime_ps": 16, "percent_of_heat": 2.3}, {"branch": 2, "at": "q = (1/13, 0, 1/5)", "equivalent_wavevectors": 4, "frequency_cm-1": 40, "speed_km_per_s": 3.8, "lifetime_ps": 25, "percent_of_heat": 2.2}, {"branch": 3, "at": "q = (0, 0, 1/5)", "equivalent_wavevectors": 2, "frequency_cm-1": 30, "speed_km_per_s": 4.6, "lifetime_ps": 35, "percent_of_heat": 2.1}], "heat_capacity_weighted_anharmonic_linewidth_percent_of_frequency": 2.0, "cubic_forces_at_classical_thermal_displacements_percent_of_harmonic": 17, "four_phonon_percent_of_heat_carrying_phonons_scattering": 6, "tunnelling_percent_of_conductivity": 7}, "ground_state": {"method": "r²SCAN", "program": "dft", "energy_above_hull_meV_per_atom": 78, "magnetic_order": "none"}, "notes_on_the_results": {"notes": ["The conductivity would be 6% higher without four-phonon scattering, and 3% lower in the relaxation-time approximation.", "Our own correction for the longest sound waves, which phono3py's mesh samples poorly, gives 14% of the conductivity.", "The grains' walls are taken to scatter every phonon. The conductivity in grains includes 0.34 W/(m K) of tunnelling, which was calculated again with the walls' scattering added to the modes' widths. The values by axis within one grain include tunnelling.", "Tunnelling isn't calculated again for the mean values without four-phonon scattering and with one isotope of each element, but is held at 0.34 W/(m K).", "By the fitted force constants, the lowest optical mode at Γ is 90 cm⁻¹, moving the atoms mostly along a, with 62% of its kinetic energy on Sr (32% on Sr2 and 30% on Sr1), 18% on Sc and 15% on O; and the lowest mode of the waves that double the cell, at the zone-boundary point q = (1, 0, 0) ≡ (0, 1, 0), is 53 cm⁻¹, with 62% of its kinetic energy on Sr (51% on Sr1 and 12% on Sr2), 19% on O and 12% on Al. A mode can be low because its atoms are heavy, so these shares needn't show which atom is held most loosely.", "A separate calculation of its harmonic spectrum, by frozen waves, found no imaginary mode at its own wavevectors.", "The remaining notes are on the crystal's structure and ground state.", "The crystal lies 78 meV per atom above another structure of this formula, one built by analogy with a form of Sr₂ScGaO₅, in space group Ima2."]}, "run_times": {"this_property": ["Drawing of randomly displaced supercells: 2 s on 4 vCPUs (AMD EPYC).", "r²SCAN single point, 18 runs: from 16 s to 32 s (both of those: 90 atoms, 2 k-points) on 4 vCPUs (Intel Xeon), summing to 7.6 min.", "r²SCAN single point, 64 runs: from 7 s (72 atoms, 4 k-points) to 35 s (90 atoms, 2×2×2 k-mesh) on 16 vCPUs, summing to 13 min.", "r²SCAN DFPT permittivity and Born charges with their ground state (18 atoms, 81 k-points, further k-points of its own for the field's response): 13 s on 16 vCPUs (AMD EPYC).", "phono3py and FourPhonon, phonon Boltzmann transport with three-phonon scattering and randomly sampled four-phonon processes, after a fit of force constants to given forces (18 atoms, 390 three-phonon q-points): 4.5 min on 16 vCPUs (AMD EPYC).", "Together these used 5.2 vCPU-hours."]}}